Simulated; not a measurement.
{"formula": "HfNiSn", "space_group": "F-43m", "property": "point defect", "of": {"defect": "Ni vacancy"}, "method": {"name": "r²SCAN supercell at one k-point, searched from several starting structures in PBEsol, corrected for its size, and set against HSE06's band edges", "program": "VASP 6.6.1, with our DFT code for the band edges and the permittivity, and pydefect 0.10.1 for the correction"}, "notes": ["Charges from +2 to −2 were calculated, in a supercell of 48 atoms whose images lie 10.5 Å apart. There, at one mean-value k-point, away from Γ, VASP relaxed ten defect structures with PBEsol, and then, with r²SCAN, the best at each charge that the defect held. A relaxation stops, often at its first step in the second functional, once it is predicted to gain under 4 meV more in the first or 8 meV in the second, and that gain is counted. One that runs out of steps may have up to 50 meV left. The size correction (after Kumagai and Oba) uses a static permittivity of 23.", "The remaining notes are on the crystal's structure and ground state.", "In an intermetallic compound, boride, carbide or silicide of a transition metal, the gap in r²SCAN can be too wide as well as too narrow."], "caution": "The crystal's structure or ground state is in some doubt; see the notes after the results.", "values": {"host_band_gap_eV": 0.46, "stable_charges": [0], "transition_levels": [], "formation_energy_with_fermi_level_at_valence_band_top_eV": {"0": 1.17}, "formation_energy_with_fermi_level_in_mid_gap_eV": 1.17, "growth_for_these_energies": {"favours_the_defect": "most", "chemical_potentials_from_elements_at_0_K_eV": {"Ni": -1.26}, "in_equilibrium_with": ["solid HfSn₂ from the Materials Project", "solid Hf₅Sn₄ from the Materials Project"]}, "opposite_growth": {"chemical_potentials_from_elements_at_0_K_eV": {"Ni": -0.14}, "in_equilibrium_with": ["solid HfNi₃ from the Materials Project", "solid Ni₆Sn₅ from our own calculations"], "adds_to_formation_energy_eV": 1.12}}, "structure": {"cell": {"a": 6.077}, "sites": [["Hf", "4a", 0, 0, 0], ["Ni", "4c", 0.25, 0.25, 0.25], ["Sn", "4b", 0.5, 0.5, 0.5]], "relaxed_in": "r²SCAN", "starting_structure": "a calculated one from the Materials Project"}, "ground_state": {"method": "r²SCAN", "program": "our DFT code", "energy_above_hull_meV_per_atom": 0, "magnetic_order": "none"}, "notes_on_the_results": {"notes": ["Aligned by the mean electrostatic potential, HSE06's valence-band top lies 0.07 eV below r²SCAN's, and its conduction-band bottom 0.08 eV below r²SCAN's, whose gap is 0.48 eV with the supercell's settings. These values leave out spin–orbit coupling, which narrows the ground state's gap by 0.07 eV. Unless it is said below, a deep level stays put while those edges move, so its depth changes by that edge's shift.", "The defect is neutral at every Fermi level, with no level in the gap.", "At a charge of 0, its 4 nearest Hf (at first 2.63 Å away) move about 0.05 Å inwards, and its 4 nearest Sn (at first 2.63 Å away) move by under 0.05 Å on average.", "The remaining notes are on the crystal's structure and ground state.", "Learned potentials relaxed some other structures of this formula and put them higher, and DFT didn't calculate them, so one may still be lower."], "on_the_method": {"known_error": "This sort of defect wasn't checked systematically, but donors' levels deeper than 0.1 eV were 0.4 eV from measured ones on average, and anion vacancies' 0.6 eV; formation energies were 0.5 eV off for Schottky and Frenkel pairs, nearly all in halides, and a like calculation of neutral oxygen vacancies was 0.8 eV off."}}, "run_times": {"this_property": ["Our DFT code, r²SCAN single point (3 atoms, 6×6×6 k-mesh): 5 s on 4 vCPUs (AMD EPYC).", "Our DFT code, HSE06 single point with band energies (3 atoms, 7×7×7 k-mesh, bands at 2 k-points): 20 s on 16 vCPUs (AMD EPYC).", "Our DFT code, r²SCAN single point with band energies (3 atoms, 7×7×7 k-mesh, bands at 4 k-points): 5 s on 4 vCPUs (AMD EPYC).", "Our DFT code, r²SCAN DFPT Γ-point phonons, permittivity and Born charges with their ground state (3 atoms, 7×7×7 k-mesh, further k-points of its own for the field's response): 38 s on 4 vCPUs (Intel Xeon Platinum 8259CL).", "pydefect, finite-size charge corrections, 8 runs: 1 to 2 s each on 4 vCPUs (AMD EPYC), summing to 15 s.", "Its runs, timed or not, include those on the perfect crystal, and any on an element, but not those behind its hull of competing phases."]}}